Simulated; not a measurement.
{"what": "Modifying a surface, as before an etch: H replaced by I, on Ge(111), with one H on each top Ge atom", "coverage": "1 exchange in the cell, which is 0.8 per nm², or 1/9 for each (1×1) cell of the unreconstructed face", "series": "The coverage changes, through 1, 3, 6 and 9 in the cell.", "method": "Plane-wave PAW DFT in our DFT code, with a smooth cutoff centred on 570 eV, a Γ-centred 3×3 mesh, a dipole correction, and Gaussian smearing of 0.02 eV, extrapolated to zero. Slabs and gases were relaxed in r²SCAN+rVV10. RPBE, rev-vdW-DF2 and HSE06 are single points on the r²SCAN+rVV10 structures and lattice, and of those only rev-vdW-DF2 has dispersion. The cell keeps the untreated lattice, so a modified layer can be strained. Energies have no zero-point, thermal or spin–orbit terms, and none is a barrier. Each slab's energy had a search for lower electronic states, spin-polarised ones included (a lighter one in HSE06). Each gas is the lowest of a few shapes, in each functional's own lowest spin, which needn't be the measured ground state.", "starting_surface": "Ge₅₄H₁₈, over 124.7 Å². The slab was cut from the bulk crystal, with 3 bilayers and an H-capped back. The lowest bilayer and its H are held.", "search": "Basin hopping with short anneals, on the learned potentials PET-MAD-XS and PET-MAD-S (1.6), which have no spin, tried 5,348 structures, with the added atoms on the surface, in its bonds and beneath it. The lowest structures on like materials and with other added elements were also tried here, first on a learned potential. The surface's own atoms could move, but none was added or lost beyond the exchange, which fixes only the net composition. A structure didn't count if a molecule had come off (but for a hydride that hydrogen bonds hold), if two like added atoms had bonded, if one lay among the held atoms, or if it stood over 6 Å above the starting top. DFT calculated 2 of them and relaxed 2, with PET-MAD-S choosing the optimiser's steps. The lowest in this cell needn't be the real surface's form, nor one that it can reach.", "known_errors": "This kind's check against measurements passed for structures, and missed for energies and levels. In r²SCAN+rVV10, 25 bond lengths of adatoms on metals, Si and Ge were off by a mean 1.3% (0.03 Å), and the commonest site was right in all 30 layers, though for I on Ni(100) the lowest structure was a rebuilt one, and not the measured overlayer. It overbound H, O, Cl and I on metals by a mean 12% of the bond to the free atom (0.41 eV in 14 cases, against a mark of 8%), and by 28% in the four with a halogen. On those 14, rev-vdW-DF2 erred by 12% and RPBE by 5%. They take the lowest calculated coverage, which can be below the measured one. In r²SCAN+rVV10, eight changes of a work function, ionisation energy or electron affinity were off by a mean 38% (0.51 eV, against a mark of 25%), and 11 of 12 measured signs were right. The largest error was 87% (2.6 eV), for O on diamond, where the search found a rebuilt layer that the real surface needn't have. No binding energy was checked on a semiconductor. Against nine measured enthalpies of reactions among main-group gases, the bare electronic energies were off by a mean 2% (0.16 eV) in r²SCAN+rVV10, 8% in RPBE, 5% in rev-vdW-DF2 and 2% in HSE06. Against four of tungsten's fluorides, which also lack spin–orbit coupling, r²SCAN+rVV10 overbound by a mean 7% (0.9 eV). Removal energies haven't been checked against measurements, and aren't etch rates. They can jump by several eV between coverages, with how well the hole heals. Of about 1,600 whose remaining atoms another calculation also reached, a fifth were over 10% lower with the rest in its lowest known form. RPBE's removal energies can be far below the others'. In one test each on Si, TiN and HfO₂, relaxing the slabs in RPBE at its own volume raised them by 1, 5 and 19% (up to 0.65 eV), which closed under a fifth of that difference. A second search, twice as hard and from another seed, ended over 0.05 eV a cell above or below the first in 3 of 78 plain overlayers, and in 33 of 76 rebuilt layers. Those 33 differed by a median 3% of the mean reaction energy (0.04 eV), and four by over 10%. On the same structures and one k-point, VASP differed from our DFT code by a mean 0.7% in both 173 reaction energies (0.01 eV) and 100 removal energies (0.03 eV).", "lowest_structure_in_r²SCAN+rVV10": "The added atoms lie on the surface, and break none of its back bonds.", "reaction_energies_eV (negative is downhill)": [{"reaction": "H(surface) + HI(g) → I(surface) + H₂(g)", "mean_from_the_starting_surface": {"r²SCAN+rVV10": -1.07, "RPBE": -0.8, "rev-vdW-DF2": -1.09, "HSE06": -0.82}, "methods_on_its_sign": "they agree"}, {"reaction": "H(surface) + 1/2 I₂(g) → I(surface) + 1/2 H₂(g)", "mean_from_the_starting_surface": {"r²SCAN+rVV10": -1.12, "RPBE": -0.83, "rev-vdW-DF2": -1.1, "HSE06": -0.9}, "methods_on_its_sign": "they agree"}], "taking_off_an_atom": {"about": "The energy to take one atom of the surface into the gas, alone or with ligands from within 5 Å. PET-MAD-S ranked up to 12 unlike atoms that have enough within that reach, mostly with only their own and the nearest others, and DFT relaxed what the easiest of those left behind. That had no further search, so each value is an upper bound on its reaction's energy in this cell. A lone atom was taken from a modified site. Bonds and moves are net changes, since a like atom can drop into the hole. Only these products were tried.", "from_this_surface": [{"leaves_as": "GeI(g)", "its_unpaired_electrons_in_r²SCAN+rVV10": 1, "energy_eV": {"r²SCAN+rVV10": 5.12, "RPBE": 3.47, "rev-vdW-DF2": 4.23, "HSE06": 4.85}, "methods_on_the_sign": "they agree", "bonds_cut": {"Ge–Ge": 3}, "its_ligands": "It had 1 of its 1 ligand already.", "atoms_tried": 3, "largest_move_of_the_rest_Å": 0.22, "doubts": ["Some of these results are doubtful; see the notes after them."], "notes_on_the_results": {"doubts": ["It has little or no gap in r²SCAN+rVV10, and the mesh was chosen for a slab with one."]}}], "from_the_starting_surface": [{"leaves_as": "GeH(g)", "its_unpaired_electrons_in_r²SCAN+rVV10": 1, "energy_eV": {"r²SCAN+rVV10": 5.63, "RPBE": 4.2, "rev-vdW-DF2": 4.74, "HSE06": 5.51}, "methods_on_the_sign": "they agree", "bonds_cut": {"Ge–Ge": 3}, "its_ligands": "It had 1 of its 1 ligand already.", "atoms_tried": 2, "largest_move_of_the_rest_Å": 0.19, "doubts": ["Some of these results are doubtful; see the notes after them."], "notes_on_the_results": {"doubts": ["It has little or no gap in r²SCAN+rVV10, and the mesh was chosen for a slab with one."]}}]}, "the_modified_layer": {"about": "All in r²SCAN+rVV10, as means over each group. For the surface's own atoms, two numbers are the values before and after the modification. Bonds are judged by distance. A back bond joins two of the starting surface's atoms, other than H and terminal groups, and counts as broken once it's 25% longer or another atom has gone into it. ICOHP (more negative for a stronger covalent bond, and not a bond energy) and the bond order ICOBI come from our DFT code's own, still provisional projection, and compare only between bonds of the same elements. Bader's charges are left out where their basins are in doubt. Löwdin's depend on the projection, and show only trends.", "added_atoms": [{"atoms": "1 I, bonded to 1 Ge", "height_over_those_Å": 2.57, "Bader_charge_e": -0.37, "Löwdin_charge_e": -0.15, "I–Ge": {"length_Å": 2.568, "ICOHP_eV": -4.68, "ICOBI": 0.89}}], "lowest_and_highest_added_atom_over_the_starting_top_Å": [0.95, 0.95], "mean_distance_to_the_nearest_like_added_atom_Å": {"I": 12.0}, "the_surface's_atoms": [{"atoms": "1 Ge, bonded to 1 I of the added atoms", "rise_Å": -0.07, "Bader_charge_e": [0.31, 0.24], "change_of_Löwdin_charge_e": 0.04, "back_bonds_an_atom": {"before": 3.0, "kept": 3.0}, "kept_back_bonds": {"to": "Ge", "length_Å": [2.438, 2.441], "ICOHP_eV": [-5.29, -5.26], "ICOBI": [0.904, 0.877]}}], "broken_back_bonds_in_the_cell": 0}, "levels_eV": {"about": "The edges are the highest filled and lowest empty levels on the mesh, from the vacuum over the top face. The whole slab's are often states of its untreated back. They are a thin slab's, which may be surface states, and aren't the bulk's ionisation energy or electron affinity.", "edges": {"r²SCAN+rVV10": {"before": {"whole_slab": [-4.54, -3.73]}, "after": {"whole_slab": [-4.8, -4.0]}}, "HSE06": {"before": {"whole_slab": [-4.7, -3.52]}, "after": {"whole_slab": [-4.97, -3.8]}}}, "rise_of_the_vacuum_level_over_the_held_atoms'_potential": {"r²SCAN+rVV10": 0.27, "RPBE": 0.25, "rev-vdW-DF2": 0.25, "HSE06": 0.28}}, "other_structures": {"others_that_r²SCAN+rVV10_relaxed_to_within_0.01_to_0.2_eV_a_cell": 0, "some_with_other_sites_or_bonds (which needn't be the next lowest)": [{"r²SCAN+rVV10_energy_above_this_one_eV_a_cell": 1.15, "added_atoms": "1 I bonded to 1 Ge. Broken bonds of the surface's own: 1. New ones: 1."}]}, "structure": {"about": "Relaxed in r²SCAN+rVV10, in Cartesian Å, and without its 45 deepest atoms.", "cell": [[12.0, 0.0, 0.0], [-6.0, 10.392, 0.0], [0.0, 0.0, 30.0]], "added": ["I 6.00 10.39 13.33"], "others": ["H 8.00 0.00 12.38", "H 10.00 3.46 12.38", "H 2.01 3.46 12.38", "H 4.00 6.92 12.38", "H 4.00 0.00 12.38", "H 8.00 6.92 12.38", "H 0.00 6.93 12.38", "H 6.00 3.46 12.38", "Ge 2.00 10.39 10.84", "Ge -2.00 3.47 10.84", "Ge 2.00 3.47 10.84", "Ge 4.00 6.93 10.84", "Ge -2.00 10.39 10.84", "Ge -3.99 6.93 10.84", "Ge 0.00 6.93 10.84", "Ge 6.00 3.46 10.84", "Ge 6.00 10.39 10.76", "Ge 0.00 4.62 10.05", "Ge 2.00 8.08 10.05", "Ge -2.00 8.08 10.05", "Ge 6.00 1.15 10.05", "Ge 4.00 4.62 10.05", "Ge 8.00 4.62 10.05", "Ge 9.98 1.17 10.05", "Ge 2.02 1.17 10.05", "Ge 6.00 8.06 10.05"]}, "beyond_DFT": {"method": "The RPA is exact exchange and the random-phase approximation's correlation on PBEsol's orbitals, in our DFT code, as single points without spin on the r²SCAN+rVV10 structures, and rSE adds renormalised single excitations. The slabs have one shifted k-point, or 2×2 where that needed a large correction, and 10 Å or more of vacuum, and the response a cutoff of 200 eV, with our DFT code's own corrections for the mesh and that cutoff. A 2×2 mesh moved three such energies by at most 2%, and six with large corrections by 1 to 22% (about 0.02 eV at most). 400 eV moved three on Si(100) by about 1%. These values haven't been checked against measurements.", "k_mesh": "1×1", "reaction": "H(surface) + HI(g) → I(surface) + H₂(g)", "mean_from_the_starting_surface_eV": {"RPA": -1.08, "RPA+rSE": -1.11}}, "run_times": ["r²SCAN+rVV10 relaxation of the starting surface in our DFT code, with other functionals' single points (72 atoms): 608 s on 16 vCPUs (AMD EPYC).", "r²SCAN+rVV10 relaxations of a gas in our DFT code, with other functionals' single points, 5 runs (2 atoms): 29 to 588 s each on 8 vCPUs (AMD EPYC).", "relaxations with the treatment undone, on the learned potential PET-MAD-S (1.6): 39 s on 16 vCPUs (AMD EPYC).", "r²SCAN+rVV10 relaxations of the surfaces that products leave behind, in our DFT code, with other functionals' single points, 2 runs (70 atoms): 3,005 to 3,026 s each on 16 vCPUs (AMD EPYC).", "HSE06 single points in our DFT code, from r²SCAN+rVV10's states, 2 runs (70 atoms): 98 s each on one H200.", "a look for atoms to remove, on the learned potential PET-MAD-S (1.6), 2 runs: 20 to 29 s each on 16 vCPUs (AMD EPYC, Intel Xeon).", "basin hopping on the learned potentials PET-MAD-XS and PET-MAD-S (1.6), 2 runs (72 atoms): 431 to 579 s each on 16 vCPUs (AMD EPYC).", "r²SCAN+rVV10 relaxations of a coverage's candidates in our DFT code, with other functionals' single points (72 atoms): 1,037 s on 16 vCPUs (AMD EPYC).", "relaxations with a learned potential, and not DFT, 3 runs (72 atoms): 1 s each on one shared H100.", "the RPA on PBEsol's orbitals, in our DFT code, 3 runs (2 to 72 atoms): 12 to 50 s each on one H200.", "the RPA on PBEsol's orbitals, in our DFT code (2 atoms): 11 s on one H100."]}